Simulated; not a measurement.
{"formula": "TaO2", "space_group": "P4_2/mnm", "property": "phonon spectrum", "method": {"name": "harmonic phonons by finite displacements in r²SCAN", "program": "Our DFT code for the forces and phonopy 4.13 for the interpolation, with our own scripts for the force constants and sums", "known_error": "In our tests of r²SCAN, 11 of 136 crystals with a measured structure had an imaginary mode, and in 7 crystals whose lowest mode was at 20i to 73i cm⁻¹, VASP's lay within 9 cm⁻¹ of it."}, "notes": ["The force constants are from frozen waves at 7 distinct wavevectors, on a superlattice that is at least 11 Å across.", "The electrons are smeared by 0.15 eV, which weakens any anomaly that comes from the Fermi surface.", "The zone's boundary is listed only where a wave doubles the cell.", "In a metal an imaginary mode can depend on the functional: in our test on a compound without moments, one of about 70i cm⁻¹ in r²SCAN was a real 75 in PBEsol.", "The k-points can move a metal's low modes far: in our tests a denser mesh raised one by half in one metal, and made a large imaginary one real in another.", "The dispersion's lines are in the reciprocal axes of the conventional cell, and run from Γ up to the wave that doubles the primitive cell. A point with * is interpolated, which is least sure for the lowest branches, and can make a real mode imaginary.", "A negative frequency is an imaginary one.", "The values leave out spin–orbit coupling.", "The remaining notes are on the crystal's structure and ground state.", "A real form can lie above another if it is made at high pressure or temperature. DFT can also misrank two forms, as r²SCAN puts rutile above anatase, and hcp Co above bcc."], "caution": "Some of these results are doubtful; see the notes after them.", "values": {"has_imaginary_modes": true, "most_imaginary_frequency_cm-1": -91, "most_imaginary_at": "R", "highest_frequency_cm-1": 699, "optical_frequencies_at_gamma_cm-1": [92, 116, 232, 232, 244, 263, 263, 391, 417, 453, 453, 579, 596, 596, 699], "frequencies_at_zone_boundary_cm-1": {"R": [-91, -91, 114, 114, 191, 191, 208, 208, 257, 257, 314, 314, 460, 460, 532, 532, 695, 695], "M": [51, 51, 61, 61, 217, 217, 309, 309, 312, 312, 331, 331, 456, 456, 586, 586, 650, 650], "A": [70, 70, 124, 124, 161, 161, 175, 175, 266, 266, 380, 380, 404, 404, 588, 588, 665, 665], "X": [71, 71, 149, 149, 187, 187, 216, 216, 349, 349, 360, 360, 441, 441, 527, 527, 662, 662], "Z": [73, 73, 144, 144, 166, 166, 224, 224, 280, 280, 369, 369, 426, 426, 591, 591, 656, 656]}, "dispersion_cm-1": {"(ζ, 0, 0)": {"ζ = 0": [0, 0, 0, 92, 116, 232, 232, 244, 263, 263, 391, 417, 453, 453, 579, 596, 596, 699], "ζ = 1/8*": [29, 43, 51, 90, 126, 230, 235, 255, 258, 265, 393, 413, 449, 452, 561, 588, 612, 695], "ζ = 1/4*": [50, 84, 85, 99, 146, 222, 231, 246, 282, 285, 395, 401, 442, 450, 539, 569, 631, 687], "ζ = 3/8*": [63, 78, 122, 141, 165, 210, 218, 229, 314, 323, 380, 386, 438, 447, 525, 544, 648, 676], "ζ = 1/2": [71, 71, 149, 149, 187, 187, 216, 216, 349, 349, 360, 360, 441, 441, 527, 527, 662, 662]}, "(ζ, ζ, 0)": {"ζ = 0": [0, 0, 0, 92, 116, 232, 232, 244, 263, 263, 391, 417, 453, 453, 579, 596, 596, 699], "ζ = 1/8*": [21, 38, 88, 89, 135, 225, 239, 254, 265, 268, 394, 410, 442, 456, 548, 593, 614, 692], "ζ = 1/4*": [37, 55, 80, 159, 174, 184, 252, 264, 286, 304, 383, 387, 434, 460, 527, 588, 632, 678], "ζ = 3/8*": [47, 60, 69, 105, 206, 208, 272, 294, 305, 326, 348, 352, 448, 459, 555, 586, 645, 663], "ζ = 1/2": [51, 51, 61, 61, 217, 217, 309, 309, 312, 312, 331, 331, 456, 456, 586, 586, 650, 650]}, "(0, 0, ζ)": {"ζ = 0": [0, 0, 0, 92, 116, 232, 232, 244, 263, 263, 391, 417, 453, 453, 579, 596, 596, 699], "ζ = 1/8*": [47, 47, 93, 114, 135, 212, 212, 247, 247, 250, 378, 409, 430, 430, 582, 594, 594, 696], "ζ = 1/4*": [91, 91, 116, 132, 176, 177, 177, 220, 220, 310, 371, 381, 388, 388, 592, 592, 594, 691], "ζ = 3/8*": [90, 107, 121, 121, 189, 189, 200, 200, 224, 336, 369, 369, 391, 404, 591, 591, 622, 680], "ζ = 1/2": [73, 73, 144, 144, 166, 166, 224, 224, 280, 280, 369, 369, 426, 426, 591, 591, 656, 656]}}, "density_of_states": {"bin_width_cm-1": 40, "percent_of_modes": [1, 6, 7, 8, 10, 9, 7, 6, 7, 5, 7, 2, 0, 6, 5, 1, 6, 4], "percent_imaginary": 1.8}, "mean_frequency_cm-1": null, "zero_point_energy_meV_per_atom": null, "vibrational_entropy_J_per_K_mol_atoms": null, "isochoric_heat_capacity_J_per_K_mol_atoms": null}, "structure": {"cell": {"a": 4.964, "c": 2.852}, "sites": [["Ta", "2a", 0, 0, 0], ["O", "4f", 0.285, 0.285, 0]], "relaxed_in": "r²SCAN", "starting_structure": "a calculated one from the Materials Project"}, "ground_state": {"method": "r²SCAN", "program": "our DFT code", "energy_above_hull_meV_per_atom": 84, "magnetic_order": "none"}, "notes_on_the_results": {"notes": ["The imaginary modes weren't calculated again with more k-points, although too few can make one where the bands are steep.", "There are imaginary modes at 1 of the 7 wavevectors that were calculated. The lowest calculated mode is 91i cm⁻¹ at R. It has 92% of its kinetic energy on Ta. Ta moves furthest. So the crystal, as calculated, would distort at 0 K, unless zero-point motion prevents it. Heat can make such a structure stable, which harmonic phonons can't show.", "The sums over the modes don't count as values, since they need every mode to be real. With every imaginary mode, which is 1.8% of all, taken as a real one of the same size, the sums over the zone give a mean frequency of 318 cm⁻¹, a zero-point energy of 59.2 meV per atom, and at 298 K an entropy of 22.6 and a heat capacity of 19.9 J/(K·mol of atoms). The lowest gap in the spectrum runs from 460 to 524 cm⁻¹.", "It's calculated as a metal, without LO–TO splitting, so if the real crystal has a gap, the top of each band of modes may be too low.", "The remaining notes are on the crystal's structure and ground state.", "Another structure of this formula, in space group I4_1/a, lies 45 meV per atom below the crystal."]}, "run_times": {"this_property": ["Our DFT code, r²SCAN single point (6 atoms, 1,536 k-points): 7 s on 4 vCPUs (AMD EPYC).", "Our DFT code, r²SCAN single point, 22 runs: from 13 s (6 atoms, 1,536 k-points) to 63 s (24 atoms, 384 k-points) on 16 vCPUs, summing to 12 min.", "phonopy, phonon spectrum and thermal properties from given force constants (6 atoms): 2 s on 4 vCPUs (AMD EPYC).", "phonopy, phonon density of states from given force constants (6 atoms): 1 s on 4 vCPUs (AMD EPYC).", "phonopy, phonon dispersion from given force constants (6 atoms): 1 s on 4 vCPUs (AMD EPYC).", "Together these used 3.1 vCPU-hours."]}}